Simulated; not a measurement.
{"formula": "Sr2IrCu", "space_group": "R3m", "property": "plasma frequency and Fermi velocity", "method": {"name": "r²SCAN+rVV10", "program": "The DFT code and BoltzTraP2 26.3.1", "known_error": "In our tests on 28 metals, its plasma frequencies missed the measured ones by 13% in the median and were mostly too high, most of all in the magnets Fe and FeSn, at 1.7 and 2.6 times the measured."}, "notes": ["BoltzTraP2 interpolated the bands from 512 irreducible k-points. The sums over the Fermi surface are at 300 K, without spin–orbit coupling. The plasma frequency is Drude's, unscreened. All electrons are taken to have one mean free path λ, which isn't calculated. Correlations that make electrons heavier are left out."], "values": {"plasma_frequency_eV": 2.33, "rms_fermi_velocity_1e5_m_per_s": 3.34, "resistivity_times_mean_free_path_1e-16_ohm_m2": 39.4, "lowest_plasma_frequency_eV": 2.1, "highest_plasma_frequency_eV": 2.74, "resistivity_times_mean_free_path_along_best_axis_1e-16_ohm_m2": 39.1, "resistivity_times_mean_free_path_along_worst_axis_1e-16_ohm_m2": 39.6}, "structure": {"cell": {"a": 4.248, "c": 23.401}, "sites": [["Sr", "3a", 0, 0, 0], ["Sr", "3a", 0, 0, 0.1667], ["Ir", "3a", 0, 0, 0.4166], ["Cu", "3a", 0, 0, 0.7501]], "relaxed_in": "r²SCAN+rVV10", "starting_structure": "a calculated one from the Alexandria database"}, "ground_state": {"method": "r²SCAN+rVV10", "program": "dft", "energy_above_hull_meV_per_atom": 18, "magnetic_order": "none"}, "notes_on_the_results": {"notes": ["The plasma frequency is 2.10 eV in the ab plane and 2.74 along c, with a root mean square of 2.33. On their own k-mesh, these sums have 0.57 states per eV and atom at the Fermi level.", "The resistivity times λ is 39.6 × 10⁻¹⁶ Ω m² in the ab plane and 39.1 along c, with a harmonic mean of 39.4.", "The remaining notes are on the crystal's structure and ground state.", "Spin–orbit coupling takes the ground state's density of states at the Fermi level from 0.51 to 0.37 per eV per atom."]}, "run_times": {"this_property": ["r²SCAN+rVV10 single point with band energies, 2 runs (4 atoms, 400 k-points): 14 s (bands at 80 k-points) and 24 s (bands at 213 k-points) on 4 vCPUs (AMD EPYC).", "r²SCAN+rVV10 single point with band energies, 3 runs (4 atoms, 400 k-points): from 11 s (bands at 512 k-points) to 16 s (bands at 320 k-points) on 16 vCPUs (AMD EPYC), summing to 40 s.", "BoltzTraP2, band interpolation and Boltzmann transport, 3 runs (4 atoms, 3 bands): from 4 s (213 irreducible k-points) to 5 s (512 irreducible k-points) on 4 vCPUs (AMD EPYC), summing to 14 s.", "Together these used 14 vCPU-minutes."]}}